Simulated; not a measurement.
{"formula": "LaIrGeSi", "space_group": "Cmcm", "property": "optical response and colour of a metal", "method": {"name": "r²SCAN", "program": "dft", "known_error": "In our tests on 21 metals, its reflectance near 633 nm missed the measured one by 4 percentage points in the median, but by 19 to 28 in copper, TiN and AuAl₂, and in an earlier test by 38 in VN."}, "notes": ["The spectrum is that of independent particles, without local fields or spin–orbit coupling. The free electrons' damping isn't calculated, but taken as 0.1 eV. The transitions between bands are smeared by 0.1 eV, and their lifetimes, which would smooth peaks and dips, are left out.", "A reflectance is a flat surface's at normal incidence, and the colour is that of its mirror reflection in daylight. They and ε are means over polarisations. The film is free-standing and has that mean ε, and the sunlight is AM1.5G. The sphere is far smaller than the wavelength, and a value for a range is a mean over photon energy.", "r²SCAN misplaces the f levels of La, so the transitions from or to them are unreliable.", "The lowest plasmon is taken as the first energy at which ε₁ rises through zero with an ε₂ under 2, or under 5 if that zero is sharp. The strongest peak of energy loss can lie far higher. Over 8 eV ε₁ often grazes zero, so the plasmon can be many eV wide, and another zero could have counted. Its energy hasn't been tested against measurement."], "values": {"unscreened_plasma_energy_of_free_electrons_eV": 4.6, "least_unscreened_plasma_energy_over_polarisations_eV": 2.73, "polarisation_of_plasmon_and_onset": "along c", "lowest_plasmon_eV": 15.55, "interband_onset_eV": null, "reflectance_percent": {"450 nm": 42, "550 nm": 46, "633 nm": 47, "650 nm": 47}, "permittivity_at_633_nm": {"ε1": 1.8, "ε2": 15}, "interband_ε2": {"0.5 eV": 49, "0.75 eV": 33, "1 eV": 22, "1.25 eV": 16, "1.5 eV": 14, "2 eV": 15, "3 eV": 11, "5 eV": 9.3}, "colour_CIELAB": {"L*": 73, "a*": 1, "b*": 4, "C*": 4}, "sunlight_absorbed_by_an_opaque_piece_percent": 45, "daylight_through_a_10_nm_film_percent": 32, "width_of_hyperbolic_range_eV": 0.0, "absorption_of_a_small_sphere_in_water_um2_per_um3": {"400 to 700 nm": 18, "700 to 1350 nm": 8.0}, "mean_interband_ε2_from_800_to_2500_nm": 25}, "structure": {"cell": {"a": 4.335, "b": 17.271, "c": 4.291}, "sites": [["La", "4c", 0, 0.1094, 0.25], ["Ir", "4c", 0, 0.317, 0.25], ["Ge", "4c", 0, 0.4582, 0.25], ["Si", "4c", 0, 0.7499, 0.25]], "relaxed_in": "r²SCAN", "starting_structure": "a guess, made by putting other elements into another crystal's structure, and relaxing or resizing it with learned potentials"}, "ground_state": {"method": "r²SCAN", "program": "dft", "energy_above_hull_meV_per_atom": 0, "magnetic_order": "none"}, "notes_on_the_results": {"notes": ["The free electrons' plasma energy is 4.60 eV (5.1 along a, 2.7 along b and 5.5 along c). The plasmon is given for light polarised along c, where the crystal conducts best. That polarisation's ε₁ first rises through zero at 1.82 eV, but with an ε₂ of 14 that is too damped to count as a plasmon. The lowest zero that is sharp, or has little loss, is the plasmon at 15.55 eV.", "For light polarised along c, the ε₂ of the transitions between bands is already over 1 at 0.3 eV, the lowest energy that is looked at, so no onset is given. A clear window, in which it stays under 1 just above the plasmon, is looked for only where the plasmon lies under 5 eV.", "At 633 nm, by axis, ε is −0.19 + 11i along a, 5.0 + 19i along b and 0.48 + 15i along c. Depending on the polarisation, it reflects 44% along a, 49% along b and 48% along c, a contrast of 4 points by the unrounded values.", "The absorption of a small sphere of it in water has no strong, clear peak between 0.5 and 5 eV, but rises to 48 μm² per μm³ by 5 eV. The sphere's plasmon needs ε₁ near −3.5 and a small ε₂.", "From 4.19 eV to 5.86 eV, ε₁ is negative for one polarisation and positive for another, and that is the widest of several such stretches. But to count as hyperbolic it has to be larger in size than ε₂ in both, and no such range is 0.05 eV wide. Within that stretch it comes nearest at 5.28 eV, where ε is 2.3 + 8.8i along a, −1.6 + 8.4i along b and −0.18 + 9.1i along c."]}, "run_times": {"this_property": ["r²SCAN single point with independent-particle optics (8 atoms, 384 k-points, 81 empty bands, k·p interpolation between the k-points): 21 min on 4 vCPUs (AMD EPYC)."]}}